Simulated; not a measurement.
{"formula": "Ag2ZnScF7", "space_group": "Imm2", "property": "piezoelectric response", "method": {"name": "r²SCAN, from the Berry phases and stresses of strained cells, the Born charges and the vibrations at Γ, at 0 K", "program": "dft", "known_error": "In our tests of r²SCAN on three crystals like wurtzite, d₃₃ was 2 to 20% from the measured one, and a soft crystal's coefficients, or those whose electrons' and atoms' parts largely cancel, can be much further off."}, "notes": ["The remaining notes are on the crystal's structure and ground state.", "r²SCAN puts Cu's and Ag's filled d levels too high, so such a compound's gap is typically 1 to 2 eV too narrow, and can close."], "values": {"largest_longitudinal_e_C_per_m2": null, "largest_longitudinal_d_pC_per_N": null, "largest_shear_d_pC_per_N": null, "size_of_hydrostatic_d_pC_per_N": null, "largest_longitudinal_g_mV_m_per_N": null, "largest_thickness_coupling_k2_percent": null, "largest_shear_thickness_coupling_k2_percent": null, "largest_clamped_film_e31f_C_per_m2": null, "largest_harvesting_figure_GPa": null, "e_C_per_m2": null, "d_pC_per_N": null}, "structure": {"cell": {"a": 7.445, "b": 10.61, "c": 7.785}, "sites": [["Ag", "4c", 0.2431, 0, 0], ["Ag", "4d", 0, 0.2635, 0.2146], ["Zn", "4c", 0.2477, 0, 0.4661], ["Sc", "4d", 0, 0.2485, 0.7186], ["F", "2a", 0, 0, 0.3762], ["F", "2b", 0, 0.5, 0.0489], ["F", "4d", 0, 0.1552, 0.948], ["F", "4d", 0, 0.3474, 0.4932], ["F", "8e", 0.1979, 0.133, 0.6458], ["F", "8e", 0.1999, 0.3663, 0.7857]], "relaxed_in": "r²SCAN", "starting_structure": "a calculated one from the Materials Cloud three-dimensional crystals database, as copied in the data set Massive Atomic Diversity"}, "ground_state": {"method": "r²SCAN", "program": "dft", "energy_above_hull_meV_per_atom": 12, "magnetic_order": "none"}, "notes_on_the_results": {"notes": ["No reliable coefficients were found. The lowest vibration at Γ has a frequency of 18i cm⁻¹, which is within its error of zero, so the calculation can't tell whether the crystal would distort. That vibration's kinetic energy is 97% F."]}, "run_times": {"this_property": ["r²SCAN DFPT Γ-point phonons, permittivity and Born charges with their ground state (22 atoms, 48 k-points, further k-points of its own for the field's response): 1.7 min on 16 vCPUs (AMD EPYC)."]}}